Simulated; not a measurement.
{"formula": "K3Na8Fe(NO3)2(SO4)6·6H2O", "space_group": "R-3", "property": "refractive index and optical absorption", "method": {"name": "r²SCAN+U+rVV10 by independent particles, moved to HSE06's gap, without excitons, local fields, phonons or spin–orbit coupling", "program": "dft", "known_error": "We have no test on magnets, and in our tests on 54 other crystals with direct gaps over 1.2 eV, it missed the refractive index measured below the gap by 3% on average."}, "notes": ["In a magnet one shift for all transitions is crude, and those within an ion's own shell, which colour many such crystals, are missing. Local fields would lower the index and the absorption most for light polarised perpendicular to its layers. In our tests on four layered semiconductors, that index less the one within the layers was 0.2 to 0.6 too high, so a large birefringence may be half the real one, and a small one many times too small or of the wrong sign.", "The onsets share the error of HSE06's gap. In our tests on 44 magnetic insulators of 3d metals, HSE06 missed the measured gap, mostly an edge of absorption, by 0.7 eV on average, and was usually too wide.", "The remaining notes are on the crystal's structure and ground state.", "In our tests on oxides, the gap in r²SCAN with a U missed measured ones by 0.5 eV on average, and was about as often too wide as too narrow.", "r²SCAN+U+rVV10 can choose the wrong magnetic order, or give one to a crystal that really has none."], "caution": "The crystal's structure or ground state is in some doubt; see the notes after the results.", "values": {"refractive_index_at_long_wavelengths": 1.53, "electronic_permittivity": 2.34, "refractive_index_at_589_nm": 1.55, "refractive_index_at_589_nm_by_polarisation": {"across c": 1.56, "along c": 1.51}, "birefringence_at_long_wavelengths": 0.047, "birefringence_at_589_nm": 0.053, "abbe_number": 41, "onset_of_direct_absorption_at_1_per_μm_eV": 4.08, "onset_above_band_gap_eV": 0.31, "onset_of_direct_absorption_at_10_per_μm_eV": 4.2, "direct_absorption_at_589_nm_per_μm": 0, "efficiency_of_an_ideal_solar_cell_0.5_μm_thick_by_direct_absorption_percent": 0.0}, "measured": ["Measured: refractive index 1.502 (ungemachite, at 589 nm, in the basal plane).", "Measured: refractive index 1.449 (ungemachite, at 589 nm, along c)."], "structure": {"cell": {"a": 10.745, "c": 24.734}, "sites": [["K", "9d", 0.5, 0, 0.5], ["Na", "6c", 0, 0, 0.3728], ["Na", "18f", 0.0251, 0.5031, 0.7423], ["Fe", "3b", 0, 0, 0.5], ["N", "6c", 0, 0, 0.0723], ["H", "18f", 0.0293, 0.7938, 0.693], ["H", "18f", 0.0612, 0.229, 0.6939], ["S", "18f", 0.0104, 0.498, 0.1109], ["O", "18f", 0.0045, 0.3924, 0.9193], ["O", "18f", 0.0281, 0.7439, 0.2522], ["O", "18f", 0.0554, 0.5251, 0.8354], ["O", "18f", 0.0465, 0.1631, 0.4496], ["O", "18f", 0.0638, 0.1348, 0.9279], ["O", "18f", 0.093, 0.8728, 0.6691]], "relaxed_in": "r²SCAN+U+rVV10 (U = 2.5 eV on Fe)", "starting_structure": "a measured one from the Crystallography Open Database"}, "ground_state": {"method": "r²SCAN+U+rVV10", "program": "dft", "energy_above_hull_meV_per_atom": 0, "magnetic_order": "ferromagnetic", "kind_of_order_is_decided_in_this_method": false}, "notes_on_the_results": {"notes": ["Every transition is moved up by 1.24 eV, which makes the least direct gap 3.77 eV, as in HSE06. That is also its band gap.", "The transition across r²SCAN+U+rVV10's least direct gap, at Γ, is forbidden or nearly so: its Kane energy 2|p|²/m is under 0.01 eV. The first transition at that point whose mean Kane energy is 1 eV or more lies 2.76 eV higher.", "Direct absorption that is under 1 per μm, but can still matter in a thick piece, begins at the least direct gap of 3.77 eV.", "Some polarisation reaches 1 per μm at 4.07 eV, and at 4.17 eV all of them do, a spread of 0.10 eV. By axis, it is first reached at 4.07 eV across c and 4.17 eV along c.", "Up to 11 eV, the mean ε₂, smoothed by 0.1 eV, has peaks of 0.70 at 4.3 eV, 0.49 at 5.4 eV and 2.7 at 7.0 eV.", "The remaining notes are on the crystal's structure and ground state.", "The magnetic order is undecided, since the lowest states are too close to rank with confidence. The spins lie 10.3 Å or more apart and hardly couple, so they would be paramagnetic at all but the lowest temperatures."]}, "run_times": {"this_property": ["HSE06 single point (68 atoms, 2×2×2 k-mesh, spin-polarised): 38 s on 32 vCPUs (AMD EPYC).", "r²SCAN+U+rVV10 single point with independent-particle optics (68 atoms, 4×4×4 k-mesh, 387 bands, k·p interpolation between the k-points, spin-polarised): 2.7 min on 16 vCPUs (AMD EPYC).", "r²SCAN+U+rVV10 single point with independent-particle optics (68 atoms, 4×4×4 k-mesh, 1 k-point for the optics, 106 empty bands, spin-polarised): 2.9 min on 16 vCPUs (AMD EPYC).", "Together these used 1.8 vCPU-hours."]}}